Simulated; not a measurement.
{"formula": "FeGa2F9", "space_group": "P-3m1", "property": "dielectric response", "method": {"name": "r²SCAN+U (U = 2.5 eV on Fe) finite displacements for the vibrations and the Born charges, by forces and Berry phases, and HSE06 perturbation theory for the electronic permittivity, at 0 K, in its magnetic order and averaged over that order's domains", "program": "dft", "known_error": "In our tests of this method on magnetic insulators in which HSE06 gave a value, most of them with a U, the electronic permittivity was typically 5% from the measured one (12 crystals, whose mean errors reached 10%), and the static one typically 7% (15, many measured at room temperature, whose mean errors reached 21%)."}, "notes": ["Perturbation theory here doesn't take r²SCAN with spin, so the electronic permittivity is HSE06's, on the same structure.", "The indices and the reflectance, at normal incidence, hold well below the gap and above the vibrations, and the polarisability is by Clausius and Mossotti's relation. A single permittivity is a mean over directions, and the single index and the reflectance follow from the mean electronic permittivity. The principal indices are listed lowest first, and the birefringence is their spread.", "Tensors have x along a and y in the plane of a and b, and a Born tensor is that of the atom at its site's listed position, with a row for each direction of the field. An element's sites are numbered in the structure's order.", "The listed frequencies are harmonic, at Γ and transverse, with each degenerate set given once. Stability away from Γ wasn't calculated.", "The remaining notes are on the crystal's structure and ground state.", "In our tests on five chlorides and bromides, the gap in r²SCAN with a U was up to 1.5 eV too narrow. We have tested no fluoride, whose gap may be several eV too narrow.", "r²SCAN+U can choose the wrong magnetic order, or give one to a crystal that really has none."], "structure": {"cell": {"a": 5.366, "c": 6.575}, "sites": [["Fe", "1a", 0, 0, 0], ["Ga", "2d", "1/3", "2/3", 0.3366], ["F", "3f", 0.5, 0, 0.5], ["F", "6i", 0.1688, 0.8312, 0.1704]], "relaxed_in": "r²SCAN+U (U = 2.5 eV on Fe)", "starting_structure": "a calculated one, made by putting other elements into a structure from the Materials Project or the Crystallography Open Database and relaxing it with the learned potential PET-OMat"}, "values": {"static_permittivity": 6.53, "electronic_permittivity": 2.12, "ionic_permittivity": 4.41, "refractive_index": 1.46, "principal_refractive_indices": [1.456, 1.458, 1.458], "birefringence": 0.002, "reflectance_below_the_gap": 0.035, "electronic_polarisability_Å3_per_formula_unit": 10.7, "static_permittivity_tensor": [[6.54, 0, 0], [0, 6.54, 0], [0, 0, 6.51]], "electronic_permittivity_tensor": [[2.13, 0, 0], [0, 2.13, 0], [0, 0, 2.12]], "born_charges_e": [{"site": "Fe", "mean": 3.56, "tensor": [[3.6, 0, 0], [0, 3.6, 0], [0, 0, 3.49]]}, {"site": "Ga", "mean": 3.43, "tensor": [[3.41, 0, 0], [0, 3.41, 0], [0, 0, 3.47]]}, {"site": "F1", "mean": -1.12, "tensor": [[-0.7, 0, 0], [0, -1.5, -0.55], [0, -0.66, -1.16]]}, {"site": "F2", "mean": -1.18, "tensor": [[-1.46, 0.47, -0.67], [0.47, -0.92, 0.39], [-0.62, 0.36, -1.16]]}], "infrared_active_frequencies_cm-1": [64, 168, 209, 209, 260, 261, 309, 335, 461, 569, 570, 699], "permittivity_that_each_adds": [0.0, 0.0, 1.18, 2.35, 0.0, 0.0, 0.0, 0.0, 0.05, 0.28, 0.54, 0.0], "other_optical_frequencies_cm-1": [52, 70, 81, 169, 249, 250, 296, 319, 489, 692], "highest_polar_longitudinal_frequency_cm-1": 701}, "ground_state": {"method": "r²SCAN+U", "program": "dft", "energy_above_hull_meV_per_atom": 28, "magnetic_order": "antiferromagnetic"}, "notes_on_the_results": {"notes": ["Of the 4.41 that the ions add to the mean permittivity, 2.35 comes from the vibration at 209 cm⁻¹ (kinetic energy 65% F, 24% Ga and 11% Fe), 1.18 from that at 209 cm⁻¹ (65% F, 25% Ga and 11% Fe) and 0.54 from that at 570 cm⁻¹ (89% F). The polar vibrations' mean frequency, weighted by what each adds and taken over inverse squares, is 229 cm⁻¹.", "The lowest optical vibration's kinetic energy is 100% F, and the highest one's 94% F.", "The structure's symmetry forbids piezoelectricity.", "For comparison, the crystal was relaxed again and calculated wholly in PBEsol, with a U of 3.5 eV on Fe. Its volume there is 1.0% larger. Its gap on the k-mesh is then 3.22 eV. That gives a mean electronic permittivity of 2.41 and a static one of 7.63, with the lowest vibration at 46 cm⁻¹. That relaxation, and any run in PBEsol with phonons or Berry phases, count in this record's times, but not in its values."]}, "run_times": {"this_property": ["r²SCAN+U finite-difference Γ-point phonons with their ground state (24 atoms, 36 k-points, spin-polarised): 5.9 min on 16 vCPUs (Intel Xeon).", "r²SCAN+U single point with Berry-phase polarisation, 22 runs (24 atoms, 5×5×5 k-mesh, spin-polarised): 7 to 91 s each on 16 vCPUs, summing to 19 min.", "HSE06 single point (24 atoms, 12 k-points, spin-polarised): 35 s on 16 vCPUs (Intel Xeon).", "HSE06 DFPT permittivity and Born charges with their ground state (24 atoms, 12 k-points, further k-points of its own for the field's response, spin-polarised): 5.6 min on 32 vCPUs (Intel Xeon).", "PBEsol+U single point (24 atoms, 36 k-points, spin-polarised): 18 s on 4 vCPUs (Intel Xeon).", "PBEsol+U single point (24 atoms, 135 k-points, spin-polarised): 17 s on 16 vCPUs (Intel Xeon).", "PBEsol+U relaxation (24 atoms, 36 k-points, spin-polarised, 5 steps): 11 s on 16 vCPUs (Intel Xeon).", "PBEsol+U single point with band energies, 2 runs (24 atoms, 135 k-points, spin-polarised): 25 s (bands at 25 k-points) and 34 s (bands at 81 k-points) on 16 vCPUs (Intel Xeon).", "PBEsol+U DFPT Γ-point phonons, permittivity and Born charges with their ground state (24 atoms, 36 k-points, further k-points of its own for the field's response, spin-polarised): 1.8 min on 16 vCPUs (Intel Xeon).", "Together these used 11 vCPU-hours."]}}